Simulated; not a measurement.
{"formula": "PrTbH2I4", "space_group": "P-6m2", "property": "band gap", "method": {"name": "HSE06, without phonons or spin–orbit coupling, but for the values that name the coupling", "program": "our DFT code", "known_error": "In our tests on six semiconductors with 4f electrons in the core, HSE06's gap was narrower than the measured one, mostly an edge of absorption, by 0.35 eV on average and by up to 0.6."}, "notes": ["HSE06's band edges were sought on its k-mesh, at points where the ground state's bands lie at or near their edges, and where its own levels pointed to a narrower gap. So a place that symmetry doesn't fix is usually taken from those bands, and is only rough.", "Real 4f levels can lie within the gap, and absorb light below it.", "Coordinates of k are in the reciprocal axes of the conventional cell.", "The remaining notes are on the crystal's structure and ground state.", "Pr and Tb are calculated as trivalent, with their 4f electrons held in the core, so those moments and levels are left out. Their PAW files are pslibrary's, regenerated with an added f projector that was set by agreement with VASP.", "The ground state's values with spin–orbit coupling are our DFT code's without it, plus the changes that VASP finds in r²SCAN, since our DFT code can't add it with our PAW files that hold 4f electrons in the core."], "caution": "The crystal's structure or ground state is in some doubt; see the notes after the results.", "structure": {"cell": {"a": 4.069, "c": 15.507}, "sites": [["Pr", "1a", 0, 0, 0], ["Tb", "1b", 0, 0, 0.5], ["H", "1c", "1/3", "2/3", 0], ["H", "1f", "2/3", "1/3", 0.5], ["I", "2h", "1/3", "2/3", 0.3655], ["I", "2i", "2/3", "1/3", 0.1421]], "relaxed_in": "r²SCAN+rVV10", "starting_structure": "a calculated one from the Open Quantum Materials Database"}, "values": {"band_gap_eV": 3.53, "gap_type": "indirect", "valence_top_at": "Γ", "conduction_bottom_at": "near k = (0.14, 0.11, 0)", "least_direct_gap_eV": 3.75, "least_direct_gap_at": "near k = (0.1, 0, 0)", "band_gap_with_spin_orbit_eV": 3.39, "least_direct_gap_with_spin_orbit_eV": 3.64}, "ground_state": {"method": "r²SCAN+rVV10", "program": "our DFT code", "energy_above_hull_meV_per_atom": 7, "band_gap_eV": 3.08, "band_gap_with_spin_orbit_eV": 2.94, "magnetic_order_without_4f_moments": "none"}, "notes_on_the_results": {"notes": ["The gap with spin–orbit coupling is HSE06's, less the 0.14 eV that the coupling takes from the gap in VASP's r²SCAN on this structure. That is only an estimate, and may be too wide, since VASP's band edges weren't searched for. The least direct gap with it is estimated in the same way. The coupling can't be added in our DFT code, since our PAW files with 4f electrons in the core are only scalar-relativistic.", "The remaining notes are on the crystal's structure and ground state.", "The ground state's band edges weren't searched for again with spin–orbit coupling, so its gap with that may be too wide."]}, "run_times": {"this_property": ["Our DFT code, HSE06 single point with band energies (8 atoms, 50 k-points, bands at 3 k-points): 63 s on 16 vCPUs (Intel Xeon)."]}}